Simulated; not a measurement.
{"material": "amorphous C₅₅Si₃₃N₁₂ at 2.682 g/cm³", "nominal_atomic_percent": {"C": 55.0, "N": 12.0, "Si": 33.0}, "how_its_cells_were_made": "Learned potentials (NEPs) cooled 6 melts of about 100 atoms (starting temperature 3900 to 4200 K) at 8.5 to 36 K/ps, at the stated density. Of several coolings of each, the amorphous one of lowest energy was annealed by the learned potential PET-MAD. The amorphous ones were 6 from NEP89. VASP, in r²SCAN+rVV10 without spin, then relaxed each glass's atoms at 0 K. Springs hindered gas molecules from forming while it was hot. The density is an input. So fast a quench leaves far more dangling bonds than a real film has, and the composition may really crystallise or unmix.", "cells": 6, "density": {"method": "It's an input.", "g_per_cm3": 2.68}, "pressure": {"method": "The static pressure at that density, in r²SCAN+rVV10 by our DFT code.", "known_error": "It was within 1.5 GPa of VASP's in 19 films. It depends on the quench, and isn't a prediction of a deposited film's stress.", "gpa": -1.9}, "thermal_conductivity": {"method": "Calculated by the harmonic theory of Allen and Feldman, in r²SCAN+rVV10 without spin, by our plane-wave PAW DFT code. That relaxed each cell's atoms again at its volume, to 0.003 eV/Å, and found its force constants by perturbation theory, at 500 eV and the k-point (¼, ¼, ¼). They were interpolated to 4×4×4 wavevectors. The long-ranged forces of the Born charges are left out in every cell, where the filled and empty levels at that k-point, which may be a defect's, lie within 0.5 eV, and the levels there are smeared by 0.05 eV. A mode's diffusivity sums its couplings to the others by the heat flux, and we gave that sum's delta function a Gaussian's standard deviation of 1.9 to 2 meV, which is four spacings of the lower half of the modes. The modes have Bose–Einstein statistics, and the structure is frozen at every temperature. Anharmonicity, the long free paths of sound waves, any electrons' heat and a film's interfaces are left out.", "known_error": "It failed its check, and can read far too low. For 17 films of silicon nitride, silicon and carbon at room temperature, it gave a median 0.7 of the measured value, and 0.4 to 1.0 for eight in ten. It told them apart no better than one constant does. Hydrogenated silicon came out at a third of the measured value, and a bulk diamond-like carbon at under a tenth. Three carbon films read 0.8 to 1.5 at room temperature, and 0.4 to 0.9 at 100 K.", "numerical_tests": "In tests on ten networks' cells, more k-points moved the value at 300 K by 1% or less, and the Born charges' forces by up to 3%. Twice the atoms raised silicon's by 11%. VASP's force constants, with our own sum, agreed within about 1% in one cell.", "cautions": ["Some of these results are doubtful; see the notes after them."], "at_300_k_w_per_m_k": 1.22, "its_standard_error_over_the_cells": 0.01, "by_cell_at_300_k_w_per_m_k": {"1": 1.19, "2": 1.2, "3": 1.2, "4": 1.24, "5": 1.28, "6": 1.21}, "thermal_diffusivity_at_300_k_mm2_per_s": 0.607, "by_temperature_w_per_m_k": {"100 K": 0.466, "150 K": 0.753, "200 K": 0.965, "250 K": 1.11, "300 K": 1.22, "400 K": 1.35, "500 K": 1.43, "600 K": 1.47}, "notes_on_the_results": {"cautions": ["In every cell, halving or doubling the Gaussian changes the value at 100 K by 17 to 23%."]}}, "minimum_thermal_conductivity": {"method": "Cahill and Pohl's formula, for comparison, with the speeds of sound from Voigt's averages of VASP's r²SCAN+rVV10 elastic constants. For those a learned potential proposed how the ions follow a strain.", "known_error": "For 17 films, the value at 300 K was a median 0.75 of the measured one, and 0.55 to 1.5 for eight in ten. It told them apart no better than one constant does.", "longitudinal_and_transverse_speeds_km_per_s": [10.4, 6.15], "at_300_k_w_per_m_k": 1.6, "at_high_temperature_w_per_m_k": 2.6}, "thermodynamics": {"method": "Our harmonic sums over the same r²SCAN+rVV10 modes of our DFT code, at constant volume.", "known_error": "They weren't checked against measurements. They leave out anharmonicity, expansion, the glass transition and the configurational entropy.", "heat_capacity_j_per_g_k": {"100 K": 0.164, "150 K": 0.328, "200 K": 0.487, "250 K": 0.629, "300 K": 0.749, "400 K": 0.934, "500 K": 1.06, "600 K": 1.14}, "vibrational_entropy_at_300_k_j_per_k_and_mole_of_atoms": 9.35, "zero_point_energy_mev_per_atom": 119.0}, "vibrations": {"method": "Our sums over the same harmonic r²SCAN+rVV10 modes and Allen–Feldman diffusivities of our DFT code, with the cells pooled. A participation ratio is 1 where all atoms share a mode's energy equally.", "known_error": "They weren't checked against measurements. In four cells of various glasses, VASP's wavenumbers agreed within about 5 cm⁻¹ (root mean square). So small a cell describes the lowest band poorly, and overstates a localised mode's participation ratio.", "columns": ["per cent of the modes", "their mean diffusivity in mm²/s", "per cent of the conductivity at 300 K", "their mean participation ratio at Γ"], "by_wavenumber_per_cm": {"0 to 100": [0.6, 3.867, 7.6, 0.03], "100 to 200": [5.6, 1.226, 20.4, 0.4], "200 to 300": [10.7, 0.826, 24.4, 0.43], "300 to 400": [12.9, 0.678, 21.8, 0.43], "400 to 500": [11.2, 0.545, 13.2, 0.45], "500 to 600": [10.0, 0.377, 6.8, 0.41], "600 to 700": [9.7, 0.216, 3.1, 0.33], "700 to 800": [9.0, 0.126, 1.3, 0.21], "800 to 900": [8.8, 0.098, 0.8, 0.17], "900 to 1000": [7.3, 0.079, 0.4, 0.13], "1000 to 1100": [3.9, 0.047, 0.1, 0.1], "1100 to 1200": [2.4, 0.028, 0.0, 0.08], "1200 to 1300": [1.9, 0.019, 0.0, 0.07], "1300 to 1400": [2.4, 0.02, 0.0, 0.07], "1400 to 1500": [2.4, 0.02, 0.0, 0.06], "1500 to 1600": [0.7, 0.006, 0.0, 0.05], "1600 to 1700": [0.1, 0.0, 0.0, 0.02], "1800 to 1900": [0.2, 0.001, 0.0, 0.02], "2000 to 2100": [0.1, 0.0, 0.0, 0.02]}}, "run_times": ["r²SCAN+rVV10 relaxation, perturbation theory and Allen–Feldman sums in our DFT code, 6 runs (100 atoms): 403 to 479 s each on 16 vCPUs (AMD EPYC)."]}